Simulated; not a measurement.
{"formula": "CuCrHfS4", "space_group": "P2", "property": "electric field gradients and quadrupole couplings", "method": {"name": "r²SCAN", "program": "dft", "known_error": "In our tests on 74 crystals, none a known magnet or with a U, 83 quadrupole couplings lay typically 10% from the measured ones, but small ones can be far off, and in four salts with nearly degenerate d orbitals Fe's Mössbauer splittings were mostly 1.6 to 3 times too large."}, "notes": ["The gradients are for atoms at rest. Vzz is the tensor's principal value of largest size. A coupling is the size of eQVzz/h, for the isotope's tabulated quadrupole moment Q (Stone, IAEA, INDC(NDS)-0833, 2021). A site's number counts its element's sites in the structure's order.", "Spin–orbit coupling is left out, which can move the gradients at and beside Hf. In our tests it moved some heavy elements' by next to nothing, and Bi's in Bi₂Se₃ by over half.", "The gradients are those of the magnetic state, whose order, uneven filling of the orbitals or slight distortion can give a site a gradient or an asymmetry that the structure's symmetry forbids. Where it makes a site's atoms differ, the largest is given. An NQR line leaves out the hyperfine field of that order, which would split it.", "The remaining notes are on the crystal's structure and ground state.", "r²SCAN can choose the wrong magnetic order, or give one to a crystal that really has none."], "caution": "Some of these results are doubtful; see the notes after them.", "structure": {"cell": {"a": 5.972, "b": 7.187, "c": 6.088, "beta": 97.27}, "sites": [["Cu", "1a", 0, 0, 0], ["Cu", "1a", 0, 0.4552, 0], ["Cr", "1c", 0.5, 0.0708, 0], ["Cr", "1d", 0.5, 0.3263, 0.5], ["Hf", "1c", 0.5, 0.5593, 0], ["Hf", "1d", 0.5, 0.8334, 0.5], ["S", "2e", 0.2572, 0.5654, 0.311], ["S", "2e", 0.2571, 0.828, 0.8135], ["S", "2e", 0.264, 0.3089, 0.7999], ["S", "2e", 0.2699, 0.0829, 0.2981]], "relaxed_in": "r²SCAN", "starting_structure": "a calculated one from the Alexandria database"}, "values": {"sites": {"Cu1": {"Vzz_1e21_V_per_m2": 2.05, "asymmetry": 0.76, "Vzz_axis": "along b", "isotope": "63Cu", "quadrupole_coupling_size_MHz": 10.9, "highest_NQR_line_MHz": 5.95}, "Cu2": {"Vzz_1e21_V_per_m2": 3.4, "asymmetry": 0.6, "Vzz_axis": "along b", "isotope": "63Cu", "quadrupole_coupling_size_MHz": 18.1, "highest_NQR_line_MHz": 9.57}, "Cr1": {"Vzz_1e21_V_per_m2": 1.32, "asymmetry": 0.84, "isotope": "53Cr", "quadrupole_coupling_size_MHz": 4.77, "highest_NQR_line_MHz": 2.65}, "Cr2": {"Vzz_1e21_V_per_m2": -1.07, "asymmetry": 0.19, "isotope": "53Cr", "quadrupole_coupling_size_MHz": 3.88, "highest_NQR_line_MHz": 1.95}, "Hf1": {"Vzz_1e21_V_per_m2": -4.33, "asymmetry": 0.95, "isotope": "177Hf", "quadrupole_coupling_size_MHz": 353, "highest_NQR_line_MHz": 68.3}, "Hf2": {"Vzz_1e21_V_per_m2": 1.21, "asymmetry": 0.48, "isotope": "177Hf", "quadrupole_coupling_size_MHz": 98.5, "highest_NQR_line_MHz": 20.6}, "S1": {"Vzz_1e21_V_per_m2": -4.22, "asymmetry": 0.95, "isotope": "33S", "quadrupole_coupling_size_MHz": 7.09, "highest_NQR_line_MHz": 4.04}, "S2": {"Vzz_1e21_V_per_m2": -3.71, "asymmetry": 0.89, "isotope": "33S", "quadrupole_coupling_size_MHz": 6.23, "highest_NQR_line_MHz": 3.5}, "S3": {"Vzz_1e21_V_per_m2": -6.83, "asymmetry": 0.42, "isotope": "33S", "quadrupole_coupling_size_MHz": 11.5, "highest_NQR_line_MHz": 5.9}, "S4": {"Vzz_1e21_V_per_m2": 4.8, "asymmetry": 0.89, "isotope": "33S", "quadrupole_coupling_size_MHz": 8.05, "highest_NQR_line_MHz": 4.52}}}, "ground_state": {"method": "r²SCAN", "program": "dft", "energy_above_hull_meV_per_atom": 81, "magnetic_order": "antiferromagnetic"}, "notes_on_the_results": {"notes": ["By Löwdin's projections, Cu1's d orbitals hold 9.77 electrons, and dxy + dx²−y² − (dxz + dyz)/2 − dz² is −0.06, with z along the axis of Vzz; Cu2's d orbitals hold 9.77 electrons, and dxy + dx²−y² − (dxz + dyz)/2 − dz² is −0.05, with z along the axis of Vzz. These counts move charge from anions to cations, so they compare only between sites with like neighbours, and to about 0.03 electron. A positive imbalance makes Vzz more positive, but uneven p orbitals, which aren't counted, often outweigh it.", "Where the asymmetry is near 1, Vzz's sign and axis say little.", "The remaining notes are on the crystal's structure and ground state.", "The crystal lies 81 meV per atom above another structure of this formula, one from the Materials Project in space group Imma.", "Without a U, the gap in r²SCAN of a compound with moments on an open d shell can be several times too narrow."]}, "run_times": {"this_property": ["r²SCAN single point with electric field gradients (28 atoms, 80 k-points, spin-polarised): 1.7 min on 16 vCPUs (Intel Xeon).", "r²SCAN single point (28 atoms, 80 k-points, spin-polarised): 2.6 min on 16 vCPUs (Intel Xeon).", "Together these used 69 vCPU-minutes."]}}